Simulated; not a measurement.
{"material": "amorphous Ti₅₃Al₄₇ oxide", "nominal_atomic_percent": {"Al": 17.0, "O": 63.83, "Ti": 19.17}, "how_its_cells_were_made": "The learned potential PET-MAD-S 1.6 cooled 6 melts of about 100 atoms (starting temperature 3100 to 3300 K) at 68 to 73 K/ps, with its pressure corrected to DFT's, to 45% of their starting temperature, and then to 300 K in a few ps. VASP, in r²SCAN+rVV10 without spin, then relaxed each glass's atoms and volume at 0 K. Springs kept the hot anions from pairing. So fast a quench leaves more disorder than a real glass has, and the composition may really crystallise or unmix.", "cell": "Number 2 of 6. One cell's values scatter about the glass's.", "atoms_in_the_cell": {"Al": 18, "O": 65, "Ti": 19}, "structure": {"method": "A learned potential's quench, last relaxed in r²SCAN+rVV10 by our DFT code.", "cubic_cell_side_angstrom": 10.528, "positions_angstrom": {"Al": [[5.62, 10.41, 2.91], [3.0, 5.49, 2.88], [5.61, 3.44, 3.74], [1.5, 0.06, 2.47], [6.63, 8.32, 0.51], [2.96, 0.47, 10.04], [5.96, 5.74, 10.35], [3.27, 3.98, 5.67], [9.52, 1.74, 7.06], [8.01, 6.44, 2.36], [4.72, 8.37, 9.05], [7.34, 1.13, 5.04], [2.08, 0.83, 7.42], [10.52, 8.22, 3.35], [2.05, 6.81, 5.41], [5.43, 6.73, 4.12], [3.63, 1.28, 4.58], [6.86, 3.91, 8.27]], "O": [[9.56, 3.51, 1.28], [1.95, 7.23, 9.18], [0.22, 9.27, 1.93], [2.71, 1.85, 8.68], [3.45, 4.29, 7.37], [7.2, 2.68, 4.26], [0.14, 1.45, 2.51], [7.04, 10.21, 4.01], [3.15, 4.94, 9.67], [9.7, 6.81, 2.51], [6.39, 0.56, 9.58], [3.17, 0.54, 6.13], [1.81, 3.02, 5.43], [4.35, 6.99, 7.94], [5.53, 9.09, 1.74], [4.42, 2.83, 4.94], [8.1, 9.23, 0.9], [5.46, 8.12, 5.23], [9.65, 5.43, 5.49], [9.85, 3.32, 3.96], [2.0, 10.03, 8.62], [10.1, 8.74, 9.6], [5.21, 1.61, 2.67], [6.52, 3.77, 2.11], [8.38, 0.92, 8.15], [6.66, 5.64, 8.7], [6.29, 0.77, 6.39], [7.81, 3.22, 9.54], [4.95, 7.2, 0.0], [0.28, 8.62, 6.76], [4.88, 9.56, 7.69], [7.03, 7.35, 3.49], [3.8, 9.37, 10.27], [0.95, 6.94, 4.11], [7.34, 6.57, 6.06], [7.61, 3.86, 6.69], [7.73, 1.58, 1.45], [1.39, 4.53, 3.18], [9.0, 0.91, 5.53], [4.02, 4.02, 2.54], [4.27, 6.84, 2.82], [4.45, 10.28, 4.24], [7.2, 6.57, 0.84], [2.78, 9.28, 2.27], [9.19, 8.65, 4.54], [3.2, 5.56, 4.79], [10.1, 3.35, 7.38], [2.86, 8.25, 5.95], [0.88, 9.8, 4.21], [2.37, 1.4, 3.37], [8.31, 4.99, 3.33], [7.64, 8.93, 6.83], [0.41, 5.1, 9.25], [6.64, 8.42, 9.18], [5.28, 4.13, 10.42], [2.32, 6.35, 1.4], [5.44, 2.89, 8.12], [4.1, 1.87, 0.07], [9.72, 0.99, 10.35], [0.46, 0.79, 6.84], [1.66, 0.66, 0.7], [1.44, 5.96, 6.84], [1.62, 3.48, 0.67], [5.91, 5.06, 4.52], [9.15, 6.53, 8.0]], "Ti": [[6.74, 10.41, 7.88], [4.0, 3.21, 9.01], [10.32, 9.93, 5.6], [7.54, 7.16, 7.82], [10.22, 5.32, 3.76], [7.39, 8.56, 4.97], [0.94, 8.56, 8.47], [1.06, 2.79, 3.81], [7.72, 4.92, 5.29], [4.9, 2.94, 1.33], [0.3, 2.18, 0.85], [7.85, 1.54, 10.05], [8.23, 3.01, 2.44], [4.2, 9.38, 5.95], [2.94, 5.99, 8.13], [9.72, 9.74, 0.5], [10.35, 5.11, 7.52], [1.61, 5.18, 0.11], [3.75, 8.17, 1.4]]}}, "density": {"method": "The volume that VASP's r²SCAN+rVV10 gave after the learned potential's quench.", "known_error": "It was 4% from the measured density (root mean square) in 45 oxide glasses and dense films.", "g_per_cm3": 3.46}, "thermal_conductivity": {"method": "Calculated by the harmonic theory of Allen and Feldman, in r²SCAN+rVV10 without spin, by our plane-wave PAW DFT code. That relaxed the cell's atoms again at its volume, to 0.003 eV/Å, and found its force constants by perturbation theory, at 500 eV and Γ. They were interpolated to 4×4×4 wavevectors, with the long-ranged forces of the Born charges. A mode's diffusivity sums its couplings to the others by the heat flux, and we gave that sum's delta function a Gaussian's standard deviation of 1.3 meV, which is four spacings of the lower half of the modes. The modes have Bose–Einstein statistics, and the structure is frozen at every temperature. Anharmonicity, the long free paths of sound waves, any electrons' heat and a film's interfaces are left out.", "known_error": "It usually reads low, and it failed its check on films. For about 55 bulk oxide glasses at room temperature, it gave a median 0.8 of the measured value, and 0.65 to 1.1 for eight in ten. About a quarter of those were measured as diffusivities, which we multiplied by our own heat capacities. For 19 oxide and nitride films the median was 0.8 too, but that range was 0.5 to 1.6, and it predicted the changes between one laboratory's films no better than assuming none. In–Zn and In–Ga–Zn oxides read 0.45 to 0.75, and no oxide of Hf or Zr could be checked. Other temperatures are nearly unchecked, and the cold values can be much lower still, as Si₃N₄'s was at 100 K.", "at_300_k_w_per_m_k": 1.22, "along_x_y_and_z_at_300_k_w_per_m_k": [1.16, 1.3, 1.21], "by_temperature_w_per_m_k": {"100 K": 0.524, "150 K": 0.783, "200 K": 0.976, "250 K": 1.12, "300 K": 1.22, "400 K": 1.36, "500 K": 1.44, "600 K": 1.48}}, "dielectric_response": {"method": "Perturbation theory in r²SCAN+rVV10 by our DFT code, on a shifted 2×2×2 mesh, with the ions' part from the harmonic modes at Γ. One soft mode can dominate that part in a cell.", "known_error": "These weren't themselves checked against measurements. In 356 oxide cells both constants were a median 2% above those of a method in VASP, whose static constant erred by about 25% against measured oxides. That one was 1.6 to 1.8 times too high for five of nine films with much La or Zr, and only 0.4 to 0.6 of the four highest measured constants, those of Nb₂O₅, SrTa₂O₆, LaLuO₃ and a bismuth borate.", "electronic_dielectric_constant": 3.98, "static_dielectric_constant": 14.8, "mean_born_charges_e": {"Al": 3.14, "O": -2.18, "Ti": 4.48}}, "run_times": ["r²SCAN+rVV10 relaxation, perturbation theory with a field and Allen–Feldman sums in our DFT code (102 atoms): 431 s on 16 vCPUs (AMD EPYC)."]}